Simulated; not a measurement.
{"formula": "K3AgZn2F9", "space_group": "P-3m1", "property": "plasma frequency and Fermi velocity", "method": {"name": "r²SCAN", "program": "The DFT code and BoltzTraP2 26.3.1", "known_error": "In our tests on 28 metals, its plasma frequencies missed the measured ones by 13% in the median and were mostly too high, most of all in the magnets Fe and FeSn, at 1.7 and 2.6 times the measured."}, "notes": ["BoltzTraP2 interpolated the bands from 306 irreducible k-points. The sums over the Fermi surface are at 300 K, without spin–orbit coupling. The plasma frequency is Drude's, unscreened. All electrons are taken to have one mean free path λ, which isn't calculated. Correlations that make electrons heavier are left out.", "These are the figures of the magnetic order that is given, and can change much with that order.", "The remaining notes are on the crystal's structure and ground state.", "Without a U, r²SCAN can turn an insulating oxide or halide with moments into a metal.", "r²SCAN can give a metal moments that are too large, or that the real one lacks, and can choose the wrong order."], "caution": "The crystal's structure or ground state is in some doubt; see the notes after the results.", "structure": {"cell": {"a": 5.842, "c": 7.205}, "sites": [["K", "1a", 0, 0, 0], ["K", "2d", "1/3", "2/3", 0.3355], ["Ag", "1b", 0, 0, 0.5], ["Zn", "2d", "1/3", "2/3", 0.8446], ["F", "3e", 0.5, 0, 0], ["F", "6i", 0.1748, 0.8252, 0.6807]], "relaxed_in": "r²SCAN", "starting_structure": "a calculated one from the Alexandria database"}, "values": {"plasma_frequency_eV": 0.99, "rms_fermi_velocity_1e5_m_per_s": 1.85, "resistivity_times_mean_free_path_1e-16_ohm_m2": 98.0, "lowest_plasma_frequency_eV": 0.55, "highest_plasma_frequency_eV": 1.14, "resistivity_times_mean_free_path_along_best_axis_1e-16_ohm_m2": 73.6, "resistivity_times_mean_free_path_along_worst_axis_1e-16_ohm_m2": 292, "spin_polarisation_of_current_percent": -100}, "ground_state": {"method": "r²SCAN", "program": "dft", "energy_above_hull_meV_per_atom": 24, "magnetic_order": "ferromagnetic", "kind_of_order_is_decided_in_this_method": false}, "notes_on_the_results": {"notes": ["The plasma frequency is 1.14 eV in the ab plane and 0.55 along c, with a root mean square of 0.99.", "The resistivity times λ is 73.6 × 10⁻¹⁶ Ω m² in the ab plane and 292 along c, with a harmonic mean of 98.0.", "The mean plasma frequency is 0.00 eV for the majority spin and 0.99 eV for the minority spin, which add in squares. In these sums the two spins have 0.00 and 0.15 states per eV and atom. With one relaxation time, the current's spin polarisation is 100%, in favour of the minority spin.", "The remaining notes are on the crystal's structure and ground state.", "The magnetic order is undecided, since the lowest states are too close to rank with confidence.", "The Ag ions lie on a symmetry axis and, by a rough count from the net moment, may have their d level partly filled. Uniform strains that split it led to no clearly lower state, but no run started from a Jahn–Teller distortion that alternates from ion to ion. So r²SCAN could have missed a gap that needs such a distortion, or an order of the orbitals or charges.", "The ground state's Fermi level lies about 0.3 eV below a gap of about 3.4 eV, with 1 hole between them for every 15 atoms."]}, "run_times": {"this_property": ["r²SCAN single point with band energies, 5 runs (15 atoms, 486 k-points, spin-polarised): from 30 s (bands at 55 k-points) to 60 s (bands at 306 k-points) on 16 vCPUs (Intel Xeon), summing to 3.6 min.", "BoltzTraP2, band interpolation and Boltzmann transport, 3 runs (15 atoms, 4 bands): from 2 s (101 irreducible k-points) to 4 s (306 irreducible k-points) on 4 vCPUs (Intel Xeon), summing to 10 s.", "Together these used 59 vCPU-minutes."]}}